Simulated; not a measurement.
{"formula": "C14H14O7Zn", "space_group": "P2_1", "property": "refractive index and optical absorption", "method": {"name": "r²SCAN+rVV10 by independent particles, moved to HSE06's gap, without excitons, local fields, phonons or spin–orbit coupling", "program": "dft", "known_error": "In our tests on 54 crystals with direct gaps over 1.2 eV, it missed the refractive index measured below the gap by 3% on average, while Abbe numbers were about a quarter too high, and absorption near the edge was often only half the measured."}, "notes": ["Local fields would lower the index and the absorption most for light polarised perpendicular to its chains.", "The onsets share the error of HSE06's gap. In our tests on 150 semiconductors to which it gave 1 to 4 eV, HSE06 missed the measured gap by 0.3 eV on average, and was up to about 1 eV too narrow in ionic ones.", "Coordinates of k are in the reciprocal axes of the conventional cell.", "The remaining notes are on the crystal's structure and ground state.", "The gap in r²SCAN+rVV10 is typically 20 to 30% too narrow, by our tests."], "values": {"refractive_index_at_long_wavelengths": 1.79, "electronic_permittivity": 3.19, "refractive_index_at_589_nm": 1.85, "refractive_index_at_589_nm_by_polarisation": {"along b": 1.62, "nearly perpendicular to the bc plane": 1.81, "at 4° from c": 2.09}, "birefringence_at_long_wavelengths": 0.386, "birefringence_at_589_nm": 0.471, "abbe_number": 15, "onset_of_direct_absorption_at_1_per_μm_eV": 3.59, "onset_above_band_gap_eV": 0.0, "onset_of_direct_absorption_at_10_per_μm_eV": 3.98, "direct_absorption_at_589_nm_per_μm": 0, "efficiency_of_an_ideal_solar_cell_0.5_μm_thick_by_direct_absorption_percent": 0.9}, "structure": {"cell": {"a": 5.956, "b": 7.099, "c": 15.706, "beta": 96.25}, "sites": [["Zn", "2a", 0.2161, -0.0194, 0.3415], ["H", "2a", -0.0267, 0.8518, 0.4564], ["H", "2a", 0.0275, 0.9156, 0.762], ["H", "2a", 0.1367, 0.9737, 0.066], ["H", "2a", 0.1394, 0.6827, 0.4442], ["H", "2a", 0.1768, 0.9887, 0.9117], ["H", "2a", 0.3163, 0.5355, 0.3229], ["H", "2a", 0.2895, 0.7927, 0.5991], ["H", "2a", 0.276, 0.9905, 0.6677], ["H", "2a", 0.3689, 0.4201, 0.6788], ["H", "2a", 0.345, 0.0242, 0.5624], ["H", "2a", 0.3575, 0.7265, 0.0019], ["H", "2a", 0.3873, 0.4114, 0.5798], ["H", "2a", 0.4091, 0.7153, 0.8446], ["H", "2a", 0.495, 0.3067, 0.8496], ["C", "2a", 0.0088, 0.9304, 0.8971], ["C", "2a", 0.0347, 0.423, 0.9488], ["C", "2a", 0.0741, 0.3917, 0.1858], ["C", "2a", 0.0673, 0.4308, 0.7941], ["C", "2a", 0.1212, 0.3925, 0.0347], ["C", "2a", 0.1661, 0.3919, 0.8832], ["C", "2a", 0.2517, 0.3446, 0.4224], ["C", "2a", 0.2919, 0.3135, 0.2029], ["C", "2a", 0.3437, 0.3171, 0.0531], ["C", "2a", 0.3872, 0.4035, 0.3501], ["C", "2a", 0.3907, 0.3266, 0.9015], ["C", "2a", 0.3648, 0.9292, 0.6172], ["C", "2a", 0.4257, 0.2777, 0.139], ["C", "2a", 0.4741, 0.2847, 0.9843], ["O", "2a", 0.0677, 0.7944, 0.4161], ["O", "2a", 0.1449, 0.9027, 0.2233], ["O", "2a", 0.1687, 0.1819, 0.4235], ["O", "2a", 0.1862, 0.4943, 0.7396], ["O", "2a", 0.2314, 0.4639, 0.4808], ["O", "2a", 0.3697, 0.2593, 0.2854], ["O", "2a", 0.4696, 0.3814, 0.6354]], "relaxed_in": "r²SCAN+rVV10", "starting_structure": "a measured one from the Crystallography Open Database"}, "ground_state": {"method": "r²SCAN+rVV10", "program": "dft", "energy_above_hull_meV_per_atom": 150, "magnetic_order": "none"}, "notes_on_the_results": {"notes": ["Every transition is moved up by 0.67 eV, which makes the least direct gap 3.59 eV, as in HSE06. That is also its band gap.", "The transition across r²SCAN+rVV10's least direct gap, at the zone-boundary point k = (0.5, 0, 0), is weak: its Kane energy 2|p|²/m is 0.62 eV, as a mean over polarisations. The first transition at that point whose mean Kane energy is 1 eV or more lies 0.43 eV higher.", "Some polarisation reaches 1 per μm at 3.59 eV, and at 4.02 eV all of them do, a spread of 0.43 eV. The first polarisation lies at 18° from a and the last at 45° from c, 70° apart.", "Up to 11 eV, the mean ε₂, smoothed by 0.1 eV, has 5 peaks, of which the lowest in energy and the most prominent are 2.2 at 4.1 eV, 8.9 at 4.6 eV, 2.0 at 5.3 eV and 1.9 at 7.5 eV.", "The remaining notes are on the crystal's structure and ground state.", "Its volume ends 6% smaller than in the measured structure from which it began. The calculation leaves out thermal and zero-point expansion."]}, "run_times": {"this_property": ["HSE06 single point with band energies (72 atoms, 18 k-points, bands at 6 k-points): 53 s on 32 vCPUs (AMD EPYC).", "r²SCAN+rVV10 single point with independent-particle optics (72 atoms, 30 k-points, 290 bands, k·p interpolation between the k-points): 75 s on 16 vCPUs (AMD EPYC).", "r²SCAN+rVV10 single point with independent-particle optics (72 atoms, 30 k-points, 1 k-point for the optics, 99 empty bands): 52 s on 16 vCPUs (AMD EPYC).", "Together these used 62 vCPU-minutes."]}}